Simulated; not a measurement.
{"formula": "Y10Ga3Bi3", "space_group": "P-62m", "property": "orbital make-up of the electronic states", "method": {"name": "r²SCAN, with Löwdin's projections of the states", "program": "our DFT code", "known_error": "In our tests on 61 crystals, our DFT code and VASP agreed within 0.05 eV on a centre and 1 point on a share nine times in ten, but another choice of orbitals often changes a share by 10 to 60% of itself, and typically moves a centre by 0.1 eV, or by 0.3 for an early metal's d and 0.7 for a metal's p."}, "notes": ["Our DFT code projects the states on free atoms' orbitals, made orthogonal by Löwdin's method, and our own script averages over energy, so counts and shares are approximate.", "A shell's centre is the mean energy of the middle 80% of its filled states, over all its element's atoms, and its marks are the means around their 10% and 90% points. Its count includes its share of the bonds, so a formally empty shell has one too.", "Energies are from the Fermi level, and states are counted down to −17 eV. A shell may have gaps between its marks, so its centre is a mean and needn't be a level. Weight in a distant band can pull a mark far out, and the centre too.", "Densities of states are of both spins, and are converged to about 5%, except beside narrow peaks and in dips. Those at the Fermi level are averaged over about 0.1 eV, so beside a steep edge they take in its tail.", "The rest of the states lies in shells that aren't named, such as most elements' outer s, or in no orbital, as between the atoms. Most metals' empty p shells aren't projected on, so their neighbours' counts and shares take in part of that weight.", "The d shell of Y is wide enough to take in part of the neighbours' states, so its weight in the filled states and at the Fermi level can be too high.", "These states are calculated without spin–orbit coupling, which would split Bi 6p."], "caution": "The crystal's structure or ground state is in some doubt; see the notes after the results.", "values": {"filled_shells": {"Y 4d": {"electrons_per_atom": 2.0, "centre_eV": -1.64, "lower_mark_eV": -5.4, "upper_mark_eV": -0.3}, "Ga 4s": {"electrons_per_atom": 1.2, "centre_eV": -6.0, "lower_mark_eV": -6.5, "upper_mark_eV": -3.9}, "Ga 4p": {"electrons_per_atom": 2.6, "centre_eV": -1.36, "lower_mark_eV": -3.4, "upper_mark_eV": -0.5}, "Bi 6s": {"electrons_per_atom": 1.6, "centre_eV": -11.57, "lower_mark_eV": -11.8, "upper_mark_eV": -10.4}, "Bi 6p": {"electrons_per_atom": 3.7, "centre_eV": -3.14, "lower_mark_eV": -4.3, "upper_mark_eV": -1.7}}, "states_at_the_fermi_level_per_eV_per_atom": 0.47, "mean_states_per_eV_per_atom_in_ranges_from_the_fermi_level": {"−1.5 to 0 eV": 0.81, "−0.3 to 0 eV": 0.56, "0 to 0.3 eV": 0.56, "0 to 1.5 eV": 0.82}, "shares_at_the_fermi_level_percent": {"Y 4d": 85, "Ga 4p": 6, "Bi 6p": 2, "the rest": 6}, "states_at_the_fermi_level_per_eV_per_atom_of_its_element": {"Y 4d": 0.64, "Ga 4s": 0.005, "Ga 4p": 0.15, "Bi 6s": 0.006, "Bi 6p": 0.054}}, "structure": {"cell": {"a": 8.835, "c": 6.586}, "sites": [["Y", "3f", 0.2401, 0, 0], ["Y", "3g", 0.7621, 0, 0.5], ["Y", "4h", "1/3", "2/3", 0.2358], ["Ga", "3f", 0.6077, 0, 0], ["Bi", "3g", 0.3979, 0, 0.5]], "relaxed_in": "r²SCAN", "starting_structure": "a calculated one from the Alexandria database"}, "ground_state": {"method": "r²SCAN", "program": "our DFT code", "energy_above_hull_meV_per_atom": 18, "magnetic_order": "ferromagnetic", "kind_of_order_is_decided_in_this_method": false}, "notes_on_the_results": {"notes": ["Within 1.5 eV of the Fermi level the density of states, per eV and atom and averaged over about 0.1 eV, is highest (1.33) at −0.95 eV. It stays above half of that from −1.23 to −0.23 eV. Within 1.5 eV of the Fermi level it is lowest (0.46) at −0.05 eV.", "The remaining notes are on the crystal's structure and ground state.", "The magnetic order is undecided, since the lowest states are too close to rank with confidence. DFT often gives a metal weak moments that the real one lacks, so this one's may not be real."]}, "run_times": {"this_property": ["Our DFT code, r²SCAN single point with density of states, 2 runs (16 atoms, 810-point k-mesh for the density of states, spin-polarised): 2.5 min (150 k-points) and 3.6 min (392 k-points) on 16 vCPUs (AMD EPYC)."]}}